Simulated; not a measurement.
{"material": "amorphous SiO₂/largely crystalline HfO₂ with an oxide layer of 75% B and 25% Zr", "family": "dipole layers between amorphous silica and largely crystalline hafnia", "design": {"dopant": "B", "codopant": "Zr", "share": 25}, "added_cations_1e14_per_cm2": {"B": 5.44, "Zr": 1.81}, "method": "Learned potentials made this structure. NEP89 quenched the two films, and PET-MAD relaxed them, and then, with every mass set to 25 u, melted the middle of the stack at 5000 K, held it at 3200 K for 4.5 ps, cooled it to 1400 K in 9 ps and then to 100 K, and relaxed it. r²SCAN at 500 eV (PAW, Γ point, dipole correction) then relaxed it for up to 12 steps, towards 0.12 eV/Å. Atoms tagged 0 stayed where the potentials put them, and those tagged 2 moved as one body. The undoped stacks' and crystalline oxides' values were calculated beforehand in the DFT code, with the same PAW files. A threshold shift is the vacuum step of a blank, which is the same stack with a layer of HfO₂, less this stack's.", "check_against_measurements": "This method missed its check: for six elements, differences between mean shifts were 0.32 V off, where 0.25 was allowed and predicting no change gives 0.44. That supports a large change's direction, and not its size. The other quantities are unchecked. No measured shift was compared for B. No measured shift was compared for Zr.", "limits": "There is no silicon channel, gate metal or fixed charge, and the layer was put at the interface by hand. The potentials have no explicit long-range electrostatics. PET-MAD's energies favour large dipoles more than r²SCAN's do, so it probably exaggerates differences between layers. The slab's free faces can set its gap. The melt's height is fixed by an assumed volume for each oxide, which the added thickness mostly repeats.", "note": "This is one small glass. Its step scatters from glass to glass by 0.6 to 1.2 V, depending on the layer, so only the mean of many is a prediction. A state's shares are as the DFT code divides it among the atoms, and another division would give other shares.", "zero_of_the_shifts": "The blank only adds HfO₂ to HfO₂, which should shift nothing, yet its vacuum step lies 0.26 ± 0.05 V from that of the stack with no layer, for an unknown cause. So the zero of these shifts is unsure by about that much, and those from the blank were mostly more negative than the measured ones. This layer's mean shift is negative from the blank and positive from the stack with no layer, so the calculation doesn't show which way it moves a threshold.", "threshold_shift_of_all_cells_V": {"mean": -0.006, "standard_error": 0.083, "cells": 126, "mean_from_the_stack_with_no_layer": 0.252}, "r2SCAN": {"vacuum_step_hafnia_less_silica_eV": 0.145, "slab_gap_eV": 4.147, "highest_filled_state_shares": {"O": 0.95, "Si": 0.0, "Hf": 0.05, "B": 0.0, "Zr": 0.0}, "lowest_empty_state_shares": {"O": 0.66, "Si": 0.24, "Hf": 0.03, "B": 0.01, "Zr": 0.05}, "threshold_shift_V": -1.484, "largest_force_left_eV_per_angstrom": 0.117, "dopants": {"B": {"effective_coordination_number": 2.94, "oxygen_bond_angstrom": 1.368, "share_of_its_oxygens_on_Si": 0.33, "share_of_its_oxygens_on_Hf": 0.78}, "Zr": {"effective_coordination_number": 5.29, "oxygen_bond_angstrom": 2.078, "share_of_its_oxygens_on_Si": 0.42, "share_of_its_oxygens_on_Hf": 0.58}}, "Si_O_Si_bridges": 38, "oxygens_on_one_Si": 19, "O_O_bonds": 0}, "structure_from_the_learned_potentials": {"cell_angstrom": [10.5, 10.5, 29.0], "elements": "O Si O O O O Si O O O Si O O O Si O O Si O Si O Si O O O Si O Si Si O Si Si O O O O Si O O O O O Si O O O O O Si Si Si Si O O O O O O O O Si O O Si Si Si O O Si O Si O Hf O O O Hf Hf Hf O O O Hf Hf O O O Hf Hf O O Hf O O O O Hf O O Hf Hf Hf O O O O O O Hf O Hf O O O O O Hf O Hf Hf O Hf O Hf O O O O O O Hf O Hf O O O O O Hf Hf O O O O O B B O O O O B O B Zr O B O B O O O O O Zr", "tags": "101011110110010110111010100010111101110000100001001010100100000101101100222222211122122112121111122112221122211121212121212121212211221212111211111111111111111111111", "positions_angstrom": [[8.02, 10.07, 13.002], [9.276, 6.598, 8.888], [1.039, 9.995, 10.066], [2.996, 5.014, 5.171], [8.38, 3.16, 10.178], [9.832, 6.458, 13.538], [8.006, 6.53, 17.039], [9.699, 8.998, 14.27], [1.563, 6.036, 6.902], [8.857, 5.926, 10.33], [10.342, 10.168, 11.219], [9.256, 2.443, 7.456], [2.486, 1.594, 8.896], [9.854, 8.628, 11.632], [8.118, 1.306, 7.345], [9.143, 0.508, 10.503], [2.301, 5.727, 12.221], [5.619, 5.34, 8.442], [3.167, 0.305, 11.413], [2.562, 0.032, 9.992], [0.104, 1.794, 14.647], [3.418, 9.474, 7.425], [2.183, 3.282, 12.96], [8.483, 7.932, 8.37], [4.551, 4.171, 12.139], [4.455, 5.193, 5.874], [5.246, 6.572, 5.512], [1.819, 4.564, 6.239], [6.603, 0.334, 12.636], [4.248, 5.209, 7.532], [6.357, 0.443, 15.505], [1.614, 2.863, 9.764], [1.38, 7.806, 12.956], [9.738, 4.037, 12.125], [0.328, 7.123, 8.835], [5.395, 6.537, 12.632], [10.266, 7.922, 13.04], [2.689, 3.875, 10.375], [0.644, 3.569, 8.743], [4.739, 2.2, 7.588], [10.146, 8.079, 6.461], [4.772, 8.794, 6.85], [9.721, 5.768, 15.038], [6.522, 4.073, 7.923], [7.016, 1.912, 6.311], [3.622, 9.763, 9.028], [6.17, 6.789, 7.97], [6.872, 1.37, 11.424], [5.922, 2.996, 6.832], [5.887, 7.631, 6.597], [7.95, 1.587, 10.232], [8.675, 8.676, 6.944], [3.136, 7.824, 11.44], [8.685, 10.321, 6.993], [0.844, 2.05, 10.85], [0.257, 4.085, 6.136], [2.465, 3.141, 6.76], [8.275, 6.43, 15.46], [2.119, 8.528, 7.278], [7.323, 1.287, 8.759], [10.026, 3.853, 7.589], [3.101, 0.407, 6.692], [5.366, 3.873, 5.572], [5.675, 5.246, 11.675], [0.922, 7.451, 7.341], [8.571, 4.496, 11.122], [7.178, 4.732, 11.92], [9.201, 5.213, 7.989], [2.957, 4.268, 11.954], [5.474, 5.43, 10.05], [3.167, 1.871, 7.44], [7.318, 8.254, 6.107], [9.8, 2.518, 22.299], [8.445, 9.522, 23.76], [3.194, 6.018, 23.769], [8.445, 6.018, 23.761], [9.813, 6.017, 22.292], [7.144, 4.265, 23.398], [9.813, 9.519, 22.291], [7.157, 6.0, 19.915], [9.769, 6.025, 20.073], [1.09, 7.906, 18.879], [1.898, 7.768, 23.399], [7.15, 7.768, 23.391], [2.095, 5.637, 18.791], [8.386, 0.782, 21.809], [5.995, 2.52, 23.827], [0.126, 9.713, 18.324], [0.226, 6.113, 18.232], [3.137, 4.26, 21.818], [1.862, 2.998, 16.512], [1.89, 0.77, 23.406], [2.434, 0.758, 16.075], [5.555, 9.695, 12.283], [1.096, 9.092, 16.459], [7.114, 3.002, 19.135], [8.049, 7.78, 19.802], [0.743, 2.518, 23.829], [5.666, 4.266, 22.014], [10.424, 2.808, 16.437], [4.815, 5.835, 16.786], [4.561, 6.018, 22.297], [0.417, 4.266, 22.016], [6.005, 6.023, 23.819], [4.907, 5.664, 14.839], [9.833, 2.797, 20.183], [3.149, 7.77, 21.815], [5.664, 0.772, 22.015], [4.548, 2.52, 22.306], [4.187, 6.096, 20.122], [3.172, 0.729, 19.585], [3.481, 1.85, 17.836], [6.006, 9.517, 23.821], [4.355, 2.524, 20.128], [5.676, 7.77, 22.003], [0.044, 3.846, 18.289], [7.143, 0.771, 23.398], [4.339, 9.385, 20.216], [4.56, 9.52, 22.299], [0.78, 10.428, 15.006], [3.186, 2.521, 23.787], [3.035, 7.643, 19.289], [8.387, 4.259, 21.81], [8.305, 4.433, 19.682], [0.753, 6.022, 23.823], [1.292, 0.302, 19.376], [3.194, 9.521, 23.771], [4.649, 4.217, 17.942], [0.417, 0.772, 22.016], [3.136, 0.782, 21.82], [3.699, 9.263, 12.682], [5.128, 9.974, 15.894], [1.892, 4.265, 23.405], [8.437, 2.52, 23.778], [3.591, 7.276, 17.261], [0.427, 7.769, 22.006], [3.2, 9.522, 18.194], [8.4, 7.77, 21.805], [5.605, 2.325, 18.206], [3.325, 4.286, 19.686], [8.919, 7.65, 17.863], [0.753, 9.516, 23.822], [6.489, 1.663, 16.544], [1.735, 2.954, 19.75], [0.317, 0.354, 12.628], [5.505, 9.742, 19.471], [2.602, 1.886, 16.788], [9.744, 4.149, 15.038], [2.533, 9.813, 14.234], [6.526, 8.916, 19.371], [5.393, 0.468, 18.943], [0.424, 3.14, 19.462], [0.287, 6.18, 16.205], [4.844, 6.675, 13.907], [3.309, 9.184, 16.21], [9.475, 9.31, 19.941], [8.431, 9.689, 14.229], [6.437, 6.765, 17.245], [2.26, 7.078, 12.143], [4.195, 7.841, 14.228], [6.166, 1.085, 14.006], [10.206, 0.836, 16.98], [7.78, 10.021, 15.374], [8.598, 5.178, 17.712], [0.379, 2.551, 12.776]]}, "structure_after_r2SCAN": {"cell_angstrom": [10.5, 10.5, 29.0], "elements": "O Si O O O O Si O O O Si O O O Si O O Si O Si O Si O O O Si O Si Si O Si Si O O O O Si O O O O O Si O O O O O Si Si Si Si O O O O O O O O Si O O Si Si Si O O Si O Si O Hf O O O Hf Hf Hf O O O Hf Hf O O O Hf Hf O O Hf O O O O Hf O O Hf Hf Hf O O O O O O Hf O Hf O O O O O Hf O Hf Hf O Hf O Hf O O O O O O Hf O Hf O O O O O Hf Hf O O O O O B B O O O O B O B Zr O B O B O O O O O Zr", "tags": "101011110110010110111010100010111101110000100001001010100100000101101100222222211122122112121111122112221122211121212121212121212211221212111211111111111111111111111", "positions_angstrom": [[8.197, 10.054, 12.998], [9.276, 6.598, 8.888], [1.118, 10.102, 10.064], [2.996, 5.014, 5.171], [8.434, 3.226, 10.102], [10.411, 6.652, 13.45], [8.592, 6.754, 16.957], [10.07, 9.173, 14.223], [1.563, 6.036, 6.902], [8.827, 5.968, 10.322], [10.434, 10.348, 11.204], [9.256, 2.443, 7.456], [2.486, 1.594, 8.896], [10.016, 8.78, 11.598], [8.118, 1.306, 7.345], [9.246, 0.593, 10.384], [2.274, 5.946, 11.815], [5.619, 5.34, 8.442], [3.271, 0.412, 11.382], [2.635, 0.101, 9.986], [0.322, 1.945, 14.705], [3.418, 9.474, 7.425], [2.174, 3.587, 12.894], [8.483, 7.932, 8.37], [4.515, 4.433, 12.174], [4.455, 5.193, 5.874], [5.246, 6.572, 5.512], [1.819, 4.564, 6.239], [6.828, 0.423, 12.676], [4.248, 5.209, 7.532], [6.831, 0.688, 15.507], [1.648, 2.912, 9.765], [1.746, 8.159, 12.652], [9.692, 4.138, 12.142], [0.328, 7.123, 8.835], [5.618, 6.719, 12.565], [10.627, 8.156, 12.958], [2.802, 3.893, 10.275], [0.644, 3.569, 8.743], [4.739, 2.2, 7.588], [10.146, 8.079, 6.461], [4.772, 8.794, 6.85], [10.308, 5.979, 14.947], [6.522, 4.073, 7.923], [7.016, 1.912, 6.311], [3.622, 9.763, 9.028], [6.17, 6.789, 7.97], [7.046, 1.438, 11.44], [5.922, 2.996, 6.832], [5.887, 7.631, 6.597], [8.03, 1.65, 10.188], [8.675, 8.676, 6.944], [3.513, 7.918, 11.237], [8.685, 10.321, 6.993], [0.876, 2.207, 10.908], [0.257, 4.085, 6.136], [2.465, 3.141, 6.76], [8.868, 6.637, 15.377], [2.119, 8.528, 7.278], [7.323, 1.287, 8.759], [10.026, 3.853, 7.589], [3.101, 0.407, 6.692], [5.366, 3.873, 5.572], [5.721, 5.373, 11.659], [0.922, 7.451, 7.341], [8.557, 4.53, 11.098], [7.156, 4.699, 11.88], [9.201, 5.213, 7.989], [2.955, 4.471, 11.816], [5.489, 5.473, 10.034], [3.167, 1.871, 7.44], [7.318, 8.254, 6.107], [10.417, 2.865, 22.214], [9.062, 9.869, 23.674], [3.811, 6.365, 23.684], [9.061, 6.365, 23.676], [10.43, 6.364, 22.207], [7.76, 4.612, 23.313], [10.429, 9.866, 22.205], [7.736, 6.32, 19.822], [10.35, 6.332, 19.976], [1.663, 8.202, 18.903], [2.515, 8.115, 23.314], [7.766, 8.116, 23.305], [2.704, 5.978, 18.73], [9.003, 1.129, 21.724], [6.612, 2.867, 23.742], [0.785, 10.06, 18.398], [0.828, 6.426, 18.162], [3.753, 4.608, 21.733], [2.392, 3.243, 16.326], [2.507, 1.117, 23.321], [2.915, 0.986, 16.002], [5.681, 9.885, 12.365], [1.521, 9.317, 16.51], [7.715, 3.299, 19.035], [8.63, 8.093, 19.718], [1.359, 2.865, 23.744], [6.282, 4.613, 21.929], [10.964, 3.122, 16.415], [5.358, 6.165, 16.754], [5.177, 6.366, 22.212], [1.034, 4.613, 21.931], [6.622, 6.37, 23.734], [5.365, 5.921, 14.82], [10.449, 3.143, 20.094], [3.766, 8.117, 21.73], [6.281, 1.119, 21.929], [5.165, 2.867, 22.221], [4.799, 6.439, 20.049], [3.767, 1.088, 19.521], [4.023, 2.159, 17.708], [6.623, 9.864, 23.735], [4.968, 2.866, 20.022], [6.292, 8.117, 21.918], [0.71, 4.193, 18.213], [7.76, 1.118, 23.313], [4.949, 9.701, 20.117], [5.177, 9.867, 22.213], [1.132, 10.644, 15.117], [3.803, 2.868, 23.702], [3.612, 7.99, 19.288], [9.004, 4.606, 21.725], [8.873, 4.744, 19.622], [1.37, 6.369, 23.738], [1.896, 0.641, 19.492], [3.811, 9.868, 23.686], [5.219, 4.544, 17.873], [1.033, 1.12, 21.93], [3.752, 1.129, 21.735], [3.838, 9.357, 12.624], [5.624, 10.188, 15.896], [2.508, 4.612, 23.32], [9.054, 2.867, 23.693], [4.18, 7.628, 17.25], [1.044, 8.116, 21.921], [3.649, 9.863, 18.146], [9.017, 8.118, 21.72], [6.173, 2.663, 18.141], [3.926, 4.638, 19.619], [9.498, 7.866, 17.784], [1.369, 9.863, 23.737], [7.002, 1.946, 16.479], [2.359, 3.274, 19.679], [0.353, 0.562, 12.603], [6.096, 10.064, 19.351], [3.132, 2.144, 16.67], [10.335, 4.36, 14.866], [2.788, 9.972, 14.223], [7.13, 9.252, 19.228], [5.945, 0.788, 18.825], [1.051, 3.479, 19.389], [0.877, 6.375, 16.109], [5.158, 6.888, 13.871], [3.776, 9.462, 16.172], [10.046, 9.629, 19.888], [8.792, 9.846, 14.195], [7.027, 7.031, 17.129], [2.502, 7.273, 11.826], [4.458, 8.023, 14.192], [6.567, 1.289, 14.009], [10.845, 1.174, 17.065], [8.276, 10.309, 15.365], [9.171, 5.387, 17.614], [0.414, 2.755, 12.854]]}, "run_times": ["melt and quench of 2 cells with the learned potential PET-MAD, 64 runs (165 atoms): 2,003 to 8,393 s each on 4 vCPUs (AMD EPYC, Intel Xeon).", "r²SCAN relaxation, 128 runs (165 atoms): 113 to 844 s each on 16 vCPUs (AMD EPYC, Intel Xeon).", "HSE06 single point, 4 runs (165 atoms): 447 to 680 s each on 16 vCPUs (AMD EPYC, Intel Xeon)."]}